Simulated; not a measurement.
{"formula": "EuDyCuS3", "space_group": "Pnma", "property": "effective masses", "method": {"name": "r²SCAN without spin–orbit coupling or phonons, as the bare bands' conductivity masses, averaged over each edge's carriers at 300 K", "program": "Our DFT code and BoltzTraP2 26.3.1", "known_error": "We have no test on magnets or on bands as narrow as its holes', whose masses depend strongly on the functional, and whose real carriers often hop as small polarons."}, "notes": ["A carrier's mass is the harmonic mean over directions.", "The distance to the next band is the least at one k-point, among the states within 0.1 eV of the edge.", "Spin–orbit coupling on its heavy atoms can change the masses markedly.", "Real 4f levels, which are left out, can lie within the gap, and then take the place of a band edge.", "The moments are held in their order, which a real crystal may have lost at 300 K. Another order, even of nearly the same energy, can halve or double a heavy mass.", "Values are capped at 50 mₑ. A heavier mass is only rough, and the interpolation's noise can make it far too light.", "r²SCAN puts europium's filled 4f states too high, so the holes here may be theirs where a real crystal's aren't.", "Coordinates of k are in the reciprocal axes of the conventional cell.", "The remaining notes are on the crystal's structure and ground state.", "Dy is calculated as trivalent, with its 4f electrons held in the core, so their moment and levels are left out. Its PAW file is pslibrary's, regenerated with an added f projector that was set by agreement with VASP.", "r²SCAN can make the volume of a compound of divalent Eu 5% too small.", "r²SCAN puts europium's filled 4f states too high, so the real gap may be much wider than r²SCAN's.", "r²SCAN can choose the wrong magnetic order, or give one to a crystal that really has none."], "caution": "Some of these results are doubtful; see the notes after them.", "structure": {"cell": {"a": 10.229, "b": 3.897, "c": 12.779}, "sites": [["Eu", "4c", 0.2202, 0.25, 0.0005], ["Dy", "4c", 0.4802, 0.25, 0.7596], ["Cu", "4c", 0.2684, 0.25, 0.275], ["S", "4c", 0.0975, 0.25, 0.3933], ["S", "4c", 0.2351, 0.25, 0.6708], ["S", "4c", 0.4511, 0.25, 0.3826]], "relaxed_in": "r²SCAN", "starting_structure": "a calculated one from the Materials Project"}, "values": {"electron_mass_mₑ": 0.83, "electron_masses_by_direction_mₑ": {"along b": 0.46, "along a": 1.4, "along c": 1.4}, "electron_density_of_states_mass_mₑ": 1.0, "effective_density_of_conduction_states_at_300_K_per_cm3": 2.6e+19, "conduction_bottom_at": "Γ", "distance_to_the_next_conduction_band_of_its_spin_eV": 0.18, "hole_mass_mₑ": "over 50", "hole_masses_by_direction_mₑ": {"along b": "over 50", "along c": "over 50", "along a": "over 50"}, "hole_density_of_states_mass_mₑ": 49, "effective_density_of_valence_states_at_300_K_per_cm3": 8.7e+21, "valence_top_at": "zone-boundary point k = (0.5, 0, 0)", "distance_to_the_next_valence_band_of_its_spin_eV": 0.0}, "ground_state": {"method": "r²SCAN", "program": "our DFT code", "energy_above_hull_meV_per_atom": 0, "magnetic_order_without_the_4f_moments_of_Dy": "antiferromagnetic", "kind_of_order_is_decided_in_this_method": false}, "notes_on_the_results": {"notes": ["The valence band comes within 0.02 eV of its top at Γ too.", "Holes, whose edge lies at the zone-boundary point k = (0.5, 0, 0): 110 mₑ along b, 270 along c and 430 along a, with a harmonic mean of 200. Their band comes within 0.02 eV of that edge at Γ, where the gap counts as direct. Their density-of-states mass, with all bands and valleys, is 49.3 mₑ. At the edge's own wavevector, the next band of its spin lies 0.02 eV lower. Among the states within 0.1 eV of the edge, that vertical distance falls to zero.", "The gap of these bands, 0.16 eV, is well under HSE06's, 1.51, so their edges may be other states than the real ones, or have other shapes.", "The interpolation failed our checks on a uniform k-mesh of 108 points, so these masses are from one of 320, with any finer points near the band edges.", "The remaining notes are on the crystal's structure and ground state.", "The magnetic order is undecided, since the lowest states are too close to rank with confidence."]}, "run_times": {"this_property": ["Our DFT code, r²SCAN single point with band energies, 13 runs (24 atoms, 84 k-points, spin-polarised): from 52 s (bands at 1 k-point) to 6.0 min (bands at 320 k-points) on 16 vCPUs (AMD EPYC), summing to 40 min.", "BoltzTraP2, band interpolation and Boltzmann transport, 2 runs (24 atoms, 32 bands): 18 s (304 irreducible k-points) and 55 s (807 irreducible k-points) on 4 vCPUs (Intel Xeon).", "Together these used 11 vCPU-hours."]}}